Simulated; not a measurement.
{"formula": "Zr2SnSb2", "space_group": "P4/mbm", "property": "electric field gradients and quadrupole couplings", "method": {"name": "r²SCAN", "program": "dft", "known_error": "In our tests on 74 crystals, 83 quadrupole couplings of various elements lay typically 10% from the measured ones, and within 25% four times in five, though small ones can be far off."}, "notes": ["The gradients are for atoms at rest. Vzz is the tensor's principal value of largest size. A coupling is the size of eQVzz/h, for the isotope's tabulated quadrupole moment Q (Stone, IAEA, INDC(NDS)-0833, 2021).", "Spin–orbit coupling is left out, which can move the gradients at and beside Sn and Sb. In our tests it moved some heavy elements' by next to nothing, and Bi's in Bi₂Se₃ by over half."], "caution": "Some of these results are doubtful; see the notes after them.", "values": {"sites": {"Zr": {"Vzz_1e21_V_per_m2": 2.56, "asymmetry": 0.76, "isotope": "91Zr", "quadrupole_coupling_size_MHz": 10.9, "highest_NQR_line_MHz": 3.0}, "Sn": {"Vzz_1e21_V_per_m2": 50.3, "asymmetry": 0.0}, "Sb": {"Vzz_1e21_V_per_m2": 10.9, "asymmetry": 0.24, "Vzz_axis": "at right angles to c", "isotope": "121Sb", "quadrupole_coupling_size_MHz": 143, "highest_NQR_line_MHz": 42.3}}}, "structure": {"cell": {"a": 7.847, "c": 3.905}, "sites": [["Zr", "4g", 0.1487, 0.6487, 0], ["Sn", "2a", 0, 0, 0], ["Sb", "4h", 0.3518, 0.8518, 0.5]], "relaxed_in": "r²SCAN", "starting_structure": "a calculated one from the Alexandria database"}, "ground_state": {"method": "r²SCAN", "program": "dft", "energy_above_hull_meV_per_atom": 102, "magnetic_order": "none"}, "notes_on_the_results": {"notes": ["By Löwdin's projections, Sb's p orbital along the axis of Vzz holds 1.15 electrons, and the two across it 1.21 each on average. These counts move charge from anions to cations, so they compare only between sites with like neighbours, and to about 0.03 electron. In our tests an imbalance of under 0.2 electron followed the gradient poorly.", "At Zr and Sn, a coarser mesh of k-points may change the gradient by up to a quarter, or by 0.04 × 10²¹ V/m² where it is small."]}, "run_times": {"this_property": ["r²SCAN single point with electric field gradients, 2 runs (10 atoms): 9 s (784 k-points) and 17 s (1,664 k-points) on 16 vCPUs (AMD EPYC).", "r²SCAN single point (10 atoms, 400 k-points): 19 s on 4 vCPUs (AMD EPYC).", "Together these used 8.2 vCPU-minutes."]}}